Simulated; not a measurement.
{"kind": "the pinning of a ferroelectric domain wall by a point defect", "material": "Hf₀.₅Zr₀.₅O₂ (ordered, in planes that alternate along c)", "phase": "the polar orthorhombic phase (Pca2₁), with its long axis a, its polar and spacer layers of oxygen stacked along b, and its polar axis c. Its non-polar parent is taken as the cubic fluorite", "condition": "on its own relaxed lattice", "wall": "180° wall on (010), with the tetragonal pattern reversed and the polar layers in register, which is locally Pbca", "domains": "B is A under the operation (a,b,−c) about a cation's site of the cubic fluorite. The tetragonal pattern is the oxygen columns' alternating shift along a.", "route": "As the wall moves, the threefold oxygens pass through the cations' plane, into the next tetrahedron along c. A layer that is half switched shears towards the monoclinic phase, and isn't counted as a form of this wall.", "defect": "Gd in place of Hf paired with a vacancy of O, with a charge of +1", "site": "at (0, 0, 0) and (0.25, −0.25, 0.25) of the non-polar parent's cell. The oxygen's site has 3 cation neighbours in A and 3 in B", "method": "Plane-wave PAW DFT at 0 K, with no applied field and no zero-point energy, in our DFT code, whose builds are named with the runs below. The main method is r²SCAN+rVV10, on whose forces the structures were relaxed. The periodic cell has 168 sites and two walls, and is 35 Å long. Its vectors are held at the clean cell's, midway through a step. The defect repeats every 7.3 Å along the wall, one to 53 Å², and every energy is for that area. A uniform background balances its charge, with no correction. Its images make a charged sheet, whose field can attract a wall that is more polarisable than a domain. One wall was put at 4 places, 5.0 Å apart. At each, the defect began on its own site, wherever the switching had carried that, and its diffusion wasn't searched. Deep in a domain the defect lies 12.0 Å or more from either wall. Each time DFT relaxed it, the learned potential PET-MAD then relaxed 11 shaken copies, and DFT tried the lowest other forms that it found, and those from the wall's other places, if any. PET-MAD also relaxed up to 22 starts each time with one nearby oxygen moved by about 1 Å. DFT tried up to three low forms from those, and any like forms from the other places, short of a hop, which lowered none of the structures. Switching carries one part of the defect along, and a wall that leaves it behind wasn't calculated. A wall's stated distance leaves out any slide or lean of under a fifth of a step. At its lowest place, the host's moves and any empty site count from a clean cell whose wall lies only about there, which can shift them by 0.1 Å or more. A climbing elastic band joins each place to the next. It began on the clean wall's path, and on another too where PET-MAD found a lower one from other orders of the moving rows. The values in r²SCAN, PBEsol, LDA and HSE06 are single points on the main method's structures, stretched to each one's own lattice, which tend to agree better than separate relaxations would. VASP 6.6.1 repeated the main method's points, with its own PAW potentials at 600 eV. Our DFT code's energies are on a shifted 2×2×1 k-mesh, at a cutoff of 540 eV (510 in HSE06). Its search for lower electronic states was on for each of those points, which were closed shells, without spin. Gd's 4f shell is held in the core, as in a 3+ ion.", "numerical_checks": "For 55 cases in AlN, GaN and ZnO, a cell of 1.5 or 2 times the area, with longer columns, changed 54 bindings by 0.012 eV on average (7% of their mean size, and 0.15 eV at most, though some under 0.04 eV rose by half or more), and one by 0.22 eV, or 46% (GaN's N vacancy with a charge of +3, which took another form in the wider cell). But the barrier through the defect, less the clean wall's, fell in 46 of the 47 that have one, on average by about 100% of its mean size, and in nine enough to change its sign. For three defects in PbTiO₃, at 2.25 times the area, those two changes were 27% and 87%. For six at HfO₂'s Pbca wall, at twice the area, they were 7% and 104%, and for a charged vacancy the second changed sign. At another of HfO₂'s (010) walls three bindings fell by 8 to 38%, most for a charged vacancy that had held the wall partway through a step. So barriers, and such bindings, hold only for the cell that is named. Other walls of fluorites, and the niobates, hadn't been compared so. In 16 cases VASP's bindings on the same structures differed by 4% on average. Three times as many shaken copies changed none of 15 defects in AlN, HfO₂ and PbTiO₃ by over 1 meV, but shakes can miss a lower form altogether. Only fluorites can have had such starts, and the method says if they did. ", "series": ["The 180° wall on (010), with the tetragonal pattern reversed and the polar layers in register, which is locally Pbca, moving so that the threefold oxygens pass through the cations' plane, into the next tetrahedron along c, in Hf₀.₅Zr₀.₅O₂ (ordered, in planes that alternate along c), on its own relaxed lattice, with a defect at (0, 0, 0) and (0.25, −0.25, 0.25) of the non-polar parent's cell, in a supercell of 168 sites, changing the defect", "The 180° wall on (010), with the tetragonal pattern reversed and the polar layers in register, which is locally Pbca, moving so that the threefold oxygens pass through the cations' plane, into the next tetrahedron along c, with Gd in place of a cation paired with a vacancy of O, with a charge of +1, at (0, 0, 0) and (0.25, −0.25, 0.25) of the non-polar parent's cell, in a supercell of 168 sites, changing the crystal"], "lab_check": "No measured wall energy, barrier or binding energy was found for HfO₂ or ZrO₂, so these values are unchecked. Of the first twelve 180° walls calculated in Hf₀.₅Zr₀.₅O₂, the main method's lowest is the one that is locally Pbca, which is the one that has been imaged (PMC8814215). That is a weak test, since earlier calculations agree. A preprint's line scans find more La at two of HfO₂'s walls than in the domains (arXiv:2603.15041), and our mark, set beforehand, was that La paired with a vacancy binds by over 0.05 eV at more than half of the walls. It does so at four of the six that were calculated, one of them by only 0.07 eV, and the other two give no binding, since the vacancy hops. That too is weak, as it tests only a sign, and our rule for telling a hop was settled after those runs.", "frame": "The wall lies in the xy plane, with the domain A above it and B below, and a step moves it upwards, so that B grows. From the non-polar parent, A's cations are shifted against its anions towards +x, and B's towards −x, and at a 90° wall both towards +z as well. A row is a line of atoms along x.", "meanings": "The binding energy is how far the lowest of the wall's places lies below the defect deep in the domain that it prefers. It's about zero or negative for a defect that repels the wall. It's counted from the named site, and another may be far lower even in a domain. The highest climb is the largest rise from any place to a later one as the wall passes, where steps beyond those calculated are taken to have the clean barrier.", "clean_wall's_barrier_eV": {"r²SCAN+rVV10": 0.743, "r²SCAN": 0.774, "PBEsol": 0.729, "LDA": 0.766, "HSE06": 0.849, "r²SCAN+rVV10 in VASP": 0.757}, "as_the_wall_passes": {"states": ["defect deep in A", "wall 8.2 Å below the pair's middle", "top of band 1", "wall 3.2 Å below the pair's middle", "top of band 2", "wall 1.9 Å above the pair's middle", "top of band 3", "wall 6.9 Å above the pair's middle", "defect deep in B"]}, "in_r²SCAN+rVV10": {"clean_wall_energy_mJ_per_m2": -31, "single_domain": {"lattice_Å": {"a": 5.251, "b": 5.039, "c": 5.063}, "change_of_polarisation_as_the_wall_passes_by_Berry_phases_µC_per_cm2": 134.4}, "deep_in_A": {"Gd in place of Hf": {"distances_to_the_nearest_counter_ions_Å": [2.14, 2.16, 2.25, 2.27, 2.31, 2.36, 3.03, 3.38], "Bader_charge": 2.17}, "a vacancy of O": {"distances_of_the_nearest_counter_ions_from_the_empty_site_Å": [2.26, 2.33, 2.37, 3.24]}, "from_the_first_part_to_the_second_Å": [0.73, 1.89, -1.02], "furthest_move_of_a_host_atom": "Hf, by 0.29 Å"}, "deep_in_B": {"Gd in place of Hf": {"distances_to_the_nearest_counter_ions_Å": [2.14, 2.16, 2.25, 2.28, 2.31, 2.36, 3.03, 3.38], "Bader_charge": 2.17}, "a vacancy of O": {"distances_of_the_nearest_counter_ions_from_the_empty_site_Å": [2.26, 2.33, 2.37, 3.24]}, "from_the_first_part_to_the_second_Å": [-0.73, 1.89, -1.02], "furthest_move_of_a_host_atom": "Hf, by 0.29 Å"}, "at_the_lowest_of_the_wall's_places": {"Gd in place of Hf": {"distances_to_the_nearest_counter_ions_Å": [2.15, 2.16, 2.25, 2.3, 2.3, 2.35, 3.11, 3.33], "Bader_charge": 2.17}, "a vacancy of O": {"distances_of_the_nearest_counter_ions_from_the_empty_site_Å": [2.25, 2.33, 2.4, 3.31]}, "from_the_first_part_to_the_second_Å": [0.67, 1.91, -0.99], "furthest_move_of_a_host_atom": "Hf, by 0.29 Å"}}, "from_the_last_filled_level_to_the_first_empty_one_on_the_k-mesh_deep_in_A_deep_in_B_and_at_the_lowest_place_eV": {"about": "The charged sheet bends the bands across this cell, which can narrow these by 1 eV or more, and in a squat cell its images can widen them. So they're neither the crystal's gap nor a lone defect's level.", "r²SCAN+rVV10": [3.41, 3.41, 3.33], "HSE06": [4.48, 4.48, 4.41], "with_the_walls_and_no_defect": {"r²SCAN+rVV10": 4.6, "HSE06": 5.72}}, "structure_in_r²SCAN+rVV10": {"about": "The atoms within 3.9 Å of the first-named part of the defect at the lowest of the wall's places, in Å from it.", "atoms": ["Gd 0.000 0.000 0.000", "O -1.262 -1.337 1.105", "O 0.739 -0.694 -1.911", "O 1.345 1.291 1.265", "O -1.914 0.714 -1.053", "O 1.320 -1.552 1.074", "O -1.274 1.405 1.389", "O -1.763 -1.936 -1.678", "O 3.117 0.676 -0.971", "Zr -2.527 2.409 0.001", "Zr -2.519 -0.189 2.418", "Zr 2.559 -0.212 2.375", "O 0.723 -0.740 3.342", "Hf 0.057 -2.539 2.429", "O 0.609 -3.361 -1.003", "Hf 0.034 2.749 2.337", "Zr -2.337 -2.784 0.117", "Zr 2.726 2.467 0.117", "Hf 0.037 -2.469 -2.760", "Zr -2.503 -0.211 -2.734", "Zr 2.557 -0.188 -2.733", "Zr 2.536 -2.842 0.001"]}, "run_times": ["r²SCAN+rVV10 relaxation of the unit cell in our DFT code, with starts or steps proposed by the learned potential PET-MAD, and its Berry phases (12 atoms): 55 s on 8 vCPUs (AMD EPYC).", "r²SCAN+rVV10 relaxations and elastic bands of a clean wall in our DFT code, with starts or steps proposed by the learned potential PET-MAD (84 atoms): 2,424 s on 8 vCPUs (AMD EPYC).", "r²SCAN+rVV10 single points in our DFT code, with a search for lower electronic states (84 atoms): 437 s on 8 vCPUs (AMD EPYC).", "r²SCAN+rVV10 relaxations and elastic bands of the clean wall in the defect's cell, in our DFT code, with starts or steps proposed by the learned potential PET-MAD (168 atoms): 2,375 s on 16 vCPUs (AMD EPYC).", "r²SCAN+rVV10 relaxations of the defect with the wall at one place, in our DFT code, with starts or steps proposed by the learned potential PET-MAD, 6 runs (167 atoms): 267 to 2,584 s each on 16 vCPUs (Intel Xeon).", "r²SCAN+rVV10 relaxations in our DFT code, where the defect's forms at the wall's places differed, from each other's: 12 s on 16 vCPUs (AMD EPYC).", "a search by the learned potential PET-MAD for forms of the defect with one anion moved far, and r²SCAN+rVV10 relaxations in our DFT code of any low ones, 6 runs: 244 to 559 s each on 16 vCPUs (AMD EPYC, AMD EPYC 9755, Intel Xeon).", "r²SCAN+rVV10 elastic bands of one step of the wall, in our DFT code, with starts or steps proposed by the learned potential PET-MAD, 3 runs (167 atoms): 2,348 to 3,686 s each on 16 vCPUs (AMD EPYC 9755, Intel Xeon).", "r²SCAN+rVV10 single points in our DFT code, with a search for lower electronic states, 2 runs (167 to 168 atoms): 890 to 1,371 s each on 16 vCPUs (AMD EPYC, Intel Xeon).", "r²SCAN relaxation of the unit cell in our DFT code, with starts or steps proposed by the learned potential PET-MAD, and its Berry phases (12 atoms): 61 s on 8 vCPUs (AMD EPYC).", "r²SCAN single points in our DFT code, with a search for lower electronic states, 2 runs (167 to 168 atoms): 510 to 3,622 s each on 16 vCPUs (AMD EPYC, Intel Xeon).", "PBEsol relaxation of the unit cell in our DFT code, with starts or steps proposed by the learned potential PET-MAD, and its Berry phases (12 atoms): 62 s on 8 vCPUs (AMD EPYC).", "PBEsol single points in our DFT code, with a search for lower electronic states, 2 runs (167 to 168 atoms): 117 to 746 s each on 16 vCPUs (AMD EPYC).", "LDA relaxation of the unit cell in our DFT code, with starts or steps proposed by the learned potential PET-MAD, and its Berry phases (12 atoms): 55 s on 8 vCPUs (AMD EPYC).", "LDA single points in our DFT code, with a search for lower electronic states, 2 runs (167 to 168 atoms): 130 to 805 s each on 16 vCPUs (AMD EPYC).", "HSE06 relaxation of the unit cell in our DFT code, with starts or steps proposed by the learned potential PET-MAD (12 atoms): 60 s on 8 vCPUs (AMD EPYC).", "HSE06 single points in our DFT code, with a search for lower electronic states (168 atoms): 93 s on one H200.", "HSE06 single points in our DFT code, with a search for lower electronic states (167 atoms): 12,424 s on 16 vCPUs (Intel Xeon)."]}